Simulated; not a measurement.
{"formula": "Y3SbO7", "space_group": "Cmcm", "property": "Seebeck coefficient against doping and temperature", "of": {"carriers": "electrons"}, "method": {"name": "Boltzmann equation at a constant relaxation time, on HSE06's bands with spin–orbit coupling, as our own script fitted them to its levels and r²SCAN's", "program": "The DFT code and BoltzTraP2 26.3.1"}, "notes": ["BoltzTraP2 interpolated the bands from 146 k-points that symmetry leaves distinct, and misses further points near the edges by about 1 meV.", "Each mass is that of one parabolic band with as many electrons and the same conductivity or Seebeck coefficient.", "The values without an axis are for grains of all orientations side by side.", "While one sign of carrier conducts, the coefficient depends on how the relaxation time changes with energy, and not on its length. The second set of values has scattering in proportion to the density of states, which in doped crystals missed measurements by more, nearly always falling short, and sometimes had the wrong sign.", "The highest power factor is sought among the dopings of 10¹⁷ to 10²¹ per cm³ that give the coefficient the carriers' own sign, and leave the Fermi level within 0.5 eV of the gap.", "Doping only moves the Fermi level in the static crystal's bands, which is crude at 10²¹ per cm³. Phonon drag and polarons are left out, and whether the crystal can be so doped or so heated isn't calculated.", "The remaining notes are on the crystal's structure and ground state.", "The gap in r²SCAN is typically 20 to 30% too narrow, by our tests."], "caution": "Some of these results are doubtful; see the notes after them.", "structure": {"cell": {"a": 7.422, "b": 10.495, "c": 7.462}, "sites": [["Y", "4a", 0, 0, 0], ["Y", "8g", 0.2343, 0.2656, 0.25], ["Sb", "4b", 0, 0.5, 0], ["O", "4c", 0, 0.1376, 0.25], ["O", "4c", 0, 0.4322, 0.25], ["O", "4c", 0, 0.8703, 0.25], ["O", "16h", 0.1959, 0.3755, 0.5299]], "relaxed_in": "r²SCAN", "starting_structure": "a calculated one from the Materials Project"}, "values": {"net_doping_per_cm3": [1e+18, 1e+19, 1e+20, 1e+21], "seebeck_coefficient_microvolt_per_K": {"300 K": [-415, -223, -75, null], "600 K": [-506, -311, -135, null], "900 K": [-562, -365, -180, -52]}, "seebeck_coefficient_with_scattering_by_density_of_states_microvolt_per_K": {"300 K": [-363, -177, -45, null], "600 K": [-453, -258, -90, null], "900 K": [-504, -308, -126, -5]}, "seebeck_coefficient_by_axis_microvolt_per_K": {"a": {"300 K": [-415, -224, -76, null], "600 K": [-507, -312, -136, null], "900 K": [-563, -366, -181, -53]}, "b": {"300 K": [-415, -223, -75, null], "600 K": [-506, -310, -134, null], "900 K": [-560, -363, -178, -45]}, "c": {"300 K": [-414, -223, -75, null], "600 K": [-506, -310, -134, null], "900 K": [-562, -365, -180, -59]}}, "conductivity_over_relaxation_time_1e18_per_ohm_m_s": {"300 K": [0.05, 0.5, 4.6, null], "600 K": [0.047, 0.47, 4.4, null], "900 K": [0.044, 0.44, 4.2, 30]}, "conductivity_over_relaxation_time_by_axis_1e18_per_ohm_m_s": {"a": {"300 K": [0.053, 0.52, 4.9, null], "600 K": [0.05, 0.5, 4.7, null], "900 K": [0.047, 0.47, 4.5, 32]}, "b": {"300 K": [0.048, 0.48, 4.4, null], "600 K": [0.045, 0.45, 4.2, null], "900 K": [0.042, 0.42, 4.0, 26]}, "c": {"300 K": [0.049, 0.49, 4.5, null], "600 K": [0.046, 0.46, 4.3, null], "900 K": [0.043, 0.43, 4.1, 30]}}, "fermi_level_above_the_conduction_band_bottom_eV": {"300 K": [-0.06, 0.01, 0.13, null], "600 K": [-0.18, -0.05, 0.12, null], "900 K": [-0.31, -0.13, 0.08, 0.5]}, "conductivity_mass_in_electron_masses": {"300 K": [0.56, 0.57, 0.61, null], "600 K": [0.6, 0.6, 0.64, null], "900 K": [0.64, 0.64, 0.67, 0.96]}, "seebeck_mass_in_electron_masses": {"300 K": [0.54, 0.54, 0.56, null], "600 K": [0.55, 0.55, 0.57, null], "900 K": [0.57, 0.57, 0.58, 0.59]}, "highest_power_factor_over_relaxation_time_1e10_W_per_m_K2_s": {"300 K": 3.0, "600 K": 8.0, "900 K": 14}, "doping_at_that_power_factor_per_cm3": {"300 K": 3e+19, "600 K": 1e+20, "900 K": 2e+20}, "seebeck_coefficient_at_that_power_factor_microvolt_per_K": {"300 K": -136, "600 K": -137, "900 K": -142}, "gap_of_these_bands_eV": 4.86}, "ground_state": {"method": "r²SCAN", "program": "dft", "energy_above_hull_meV_per_atom": 0, "magnetic_order": "none"}, "notes_on_the_results": {"notes": ["The bands are r²SCAN's, corrected by a fit to HSE06's own levels at 38 k-points. Near the edges the fit misses a point that is left out of it by about 4 meV, on average.", "The bands have a gap of 4.86 eV, against a gap of 3.84 eV in r²SCAN with spin–orbit coupling.", "Within 0.3 eV of their bottom, the conduction bands have minima at Γ (one valley).", "A null Seebeck coefficient at one doping is where the Fermi level would lie over 0.5 eV beyond the gap, which wasn't calculated.", "The remaining notes are on the crystal's structure and ground state.", "Learned potentials relaxed some other structures of this formula and put them higher, and DFT didn't calculate them, so one may still be lower."], "on_the_method": {"known_error": "In our only tests with gaps over 1 eV in r²SCAN, on three oxides and TiCoSb, whose gaps reach 2.2 eV, it fell short of all 14 measured coefficients, typically by a third."}}, "run_times": {"this_property": ["r²SCAN+SOC single point with band energies, 5 runs (22 atoms, 36 k-points): from 18 s (bands at 8 k-points) to 56 s (bands at 54 k-points) on 16 vCPUs (AMD EPYC), summing to 3.0 min.", "Gaussian-process model of a hybrid's correction to the bands, 3 runs: 1 to 2 s each on 4 vCPUs (Intel Xeon), summing to 5 s.", "HSE06+SOC single point with band energies, 5 runs (22 atoms, 3×3×3 k-mesh, bands at 6 k-points, light settings): 1.9 to 2.2 min each on 32 vCPUs (AMD EPYC), summing to 10 min.", "BoltzTraP2, band interpolation and Boltzmann transport (22 atoms, 13 bands, 146 irreducible k-points): 4 s on 4 vCPUs (Intel Xeon).", "BoltzTraP2, band interpolation and search for valleys (22 atoms, 13 bands, 146 irreducible k-points): 2 s on 4 vCPUs (Intel Xeon).", "Together these used 6.4 vCPU-hours."]}}